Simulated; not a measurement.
{"formula": "KNiPuS3", "space_group": "Cmcm", "property": "Bader charges", "method": {"name": "r²SCAN, with Bader's analysis of the density", "program": "our DFT code", "known_error": "In our tests on over 100 crystals, our DFT code's and VASP's mean charges of an element differed by 0.01 e in the median, and by about 0.3 e at most, in perchlorates, where our DFT code's match a calculation with all the electrons."}, "notes": ["A Bader charge is not an oxidation state: in a salt it's usually smaller, and in an alloy it also counts how the atoms share the space.", "Our own script averages the atoms' charges, and gives any maximum of the density on a bond between two like atoms of a non-metal or metalloid to those atoms.", "The values leave out spin–orbit coupling.", "The remaining notes are on the crystal's structure and ground state.", "A partly filled 5f shell has several states in r²SCAN, and a calculation can end in one that is up to 0.1 eV per atom above the lowest, with another gap and another ranking of the magnetic orders.", "r²SCAN puts the filled 5f levels of plutonium too high and the empty ones too low, so the real gap may be much wider than r²SCAN's.", "r²SCAN can choose the wrong magnetic order, or give one to a crystal that really has none."], "caution": "The crystal's structure or ground state is in some doubt; see the notes after the results.", "values": {"mean_charges_e": {"K": 0.84, "Ni": 0.53, "Pu": 1.85, "S": -1.07}, "mean_basin_volumes_Å3": {"K": 21.3, "Ni": 12.9, "Pu": 18.8, "S": 29.5}}, "structure": {"cell": {"a": 3.969, "b": 13.761, "c": 10.358}, "sites": [["K", "4c", 0, 0.2591, 0.25], ["Ni", "4c", 0, 0.5339, 0.25], ["Pu", "4a", 0, 0, 0], ["S", "4c", 0, 0.9459, 0.25], ["S", "8f", 0, 0.376, 0.568]], "relaxed_in": "r²SCAN", "starting_structure": "a calculated one from the Open Quantum Materials Database"}, "ground_state": {"method": "r²SCAN", "program": "our DFT code", "energy_above_hull_meV_per_atom": 4, "magnetic_order": "antiferromagnetic", "kind_of_order_is_decided_in_this_method": false}, "notes_on_the_results": {"notes": ["The remaining notes are on the crystal's structure and ground state.", "The ground state's moments on plutonium are the spins alone, without the orbital moments that spin–orbit coupling brings. The real moments on plutonium, and their order, may be quite different, or they may vanish.", "The magnetic order is undecided, since the lowest states are too close to rank with confidence."]}, "run_times": {"this_property": ["Our DFT code, r²SCAN single point with Bader charges (24 atoms, 160 k-points, spin-polarised): 3.0 min on 16 vCPUs (Intel Xeon)."]}}